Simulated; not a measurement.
{"formula": "La3YGe2", "space_group": "Immm", "property": "altermagnetism and spin splitting", "method": {"name": "r²SCAN", "program": "dft", "known_error": "Its classing of a given order agreed with a second analysis for all 137 antiferromagnets in our tests, so it is as sure as the calculated order and structure."}, "notes": ["In the calculated order, spins are parallel out to 4.69 Å, and opposed in all of the La2–La2 pairs at 6.13 Å and in none at 6.50 Å. An element's sites are numbered as they come in the structure. The real crystal's pattern can be another.", "The remaining notes are on the crystal's structure and ground state.", "r²SCAN can give a metal moments that are too large, or that the real one lacks, and can choose the wrong order."], "structure": {"cell": {"a": 4.51, "b": 4.687, "c": 16.816}, "sites": [["La", "2a", 0, 0, 0], ["La", "4j", 0.5, 0, 0.1824], ["Y", "2c", 0.5, 0.5, 0], ["Ge", "4j", 0.5, 0, 0.3707]], "relaxed_in": "r²SCAN", "starting_structure": "a calculated one from the Alexandria database"}, "values": {"is_altermagnet": false, "largest_spin_moment_within_a_sphere_μB": 0.2}, "ground_state": {"method": "r²SCAN", "program": "dft", "energy_above_hull_meV_per_atom": 62, "magnetic_order": "antiferromagnetic"}, "notes_on_the_results": {"notes": ["It isn't an altermagnet, since a translation takes one spin's atoms to the other's, which makes the two spins' bands the same at every k-point. None of the orders that were searched is one."]}}